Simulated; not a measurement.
{"formula": "V", "space_group": "Pmma", "property": "Bader charges", "method": {"name": "r²SCAN, with Bader's analysis of the density", "program": "our DFT code", "known_error": "In our tests on over 100 crystals, our DFT code's and VASP's mean charges of an element differed by 0.01 e in the median, and by about 0.3 e at most, in perchlorates, where our DFT code's match a calculation with all the electrons."}, "notes": ["A Bader charge is not an oxidation state: in a salt it's usually smaller, and in an alloy it also counts how the atoms share the space.", "Our own script averages the atoms' charges, and gives any maximum of the density on a bond between two like atoms of a non-metal or metalloid to those atoms.", "Electrons between the atoms, as in an electride, count as an atom's unless the density has a maximum there."], "values": {"mean_charges_e": {"V": 0.0}, "mean_basin_volumes_Å3": {"V": 13.4}}, "structure": {"cell": {"a": 4.898, "b": 4.458, "c": 2.451}, "sites": [["V", "2a", 0, 0, 0], ["V", "2f", 0.25, 0.5, 0.4379]], "relaxed_in": "r²SCAN", "starting_structure": "a calculated one from the Alexandria database"}, "ground_state": {"method": "r²SCAN", "program": "our DFT code", "energy_above_hull_meV_per_atom": 74, "magnetic_order": "none"}, "notes_on_the_results": {"notes": ["The remaining notes are on the crystal's structure and ground state.", "The crystal's relaxation began in space group Pbcm with 8 atoms in the primitive cell, and ended within 0.03 Å of the higher symmetry of space group Pmma.", "The crystal lies 74 meV per atom above another structure of this formula, a measured one (COD 4302557) in space group Im-3m."]}, "run_times": {"this_property": ["Our DFT code, r²SCAN single point with Bader charges (8 atoms, 784 k-points): 27 s on 4 vCPUs (AMD EPYC)."]}}